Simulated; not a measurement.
{"formula": "Rb2RhO4", "space_group": "C2/m", "property": "orbital make-up of the electronic states", "method": {"name": "r²SCAN, with Löwdin's projections of the states", "program": "our DFT code", "known_error": "In our tests on 61 crystals, our DFT code and VASP agreed within 0.05 eV on a centre and 1 point on a share nine times in ten, but another choice of orbitals often changes a share by 10 to 60% of itself, and typically moves a centre by 0.1 eV, or by 0.3 for an early metal's d and 0.7 for a metal's p."}, "notes": ["Our DFT code projects the states on free atoms' orbitals, made orthogonal by Löwdin's method, and our own script averages over energy, so counts and shares are approximate.", "A shell's centre is the mean energy of the middle 80% of its filled states, over all its element's atoms, and its marks are the means around their 10% and 90% points. Its count includes its share of the bonds, so a formally empty shell has one too.", "What a shell has below the lowest energy that is counted, as in the 2s bands of N, O and F, is left out, so its count can be short.", "Energies are from the valence-band top, and states are counted down to −12 eV, or −17 for Rb 4p. A shell may have gaps between its marks, so its centre is a mean and needn't be a level. Weight in a distant band can pull a mark far out, and the centre too.", "The shares of the highest filled and the lowest empty state are means over any states that are degenerate with them. Those within 0.3 eV can differ, since a flatter band nearby can outweigh that state.", "The rest of the states lies in shells that aren't named, such as most elements' outer s, or in no orbital, as between the atoms. Most metals' empty p shells aren't projected on, so their neighbours' counts and shares take in part of that weight.", "These states are calculated without spin–orbit coupling, which would split Rb 4p.", "The remaining notes are on the crystal's structure and ground state.", "r²SCAN can choose the wrong magnetic order, or give one to a crystal that really has none."], "caution": "The crystal's structure or ground state is in some doubt; see the notes after the results.", "structure": {"cell": {"a": 13.025, "b": 6.136, "c": 7.852, "beta": 116.82}, "sites": [["Rb", "4i", 0.0197, 0, 0.2423], ["Rb", "4i", 0.3456, 0, 0.2453], ["Rh", "4i", 0.3217, 0, 0.774], ["O", "4i", 0.1682, 0, 0.6468], ["O", "4i", 0.4065, 0, 0.6487], ["O", "8j", 0.1432, 0.258, 0.0829]], "relaxed_in": "r²SCAN", "starting_structure": "a calculated one from the Alexandria database"}, "values": {"filled_shells": {"Rb 4p": {"electrons_per_atom": 6.0, "centre_eV": -10.37, "lower_mark_eV": -10.6, "upper_mark_eV": -10.2}, "Rh 4d": {"electrons_per_atom": 6.5, "centre_eV": -5.81, "lower_mark_eV": -6.8, "upper_mark_eV": -0.9}, "O 2p": {"electrons_per_atom": 4.8, "centre_eV": -3.53, "lower_mark_eV": -6.4, "upper_mark_eV": -1.3}}, "shares_within_0.3_eV_of_the_valence_band_top_percent": {"O 2p": 62, "Rh 4d": 35, "the rest": 3}, "shares_within_0.3_eV_of_the_conduction_band_bottom_percent": {"O 2p": 59, "Rh 4d": 37, "the rest": 4}, "shares_of_the_highest_filled_state_percent": {"O 2p": 62, "Rh 4d": 35, "the rest": 3}, "shares_of_the_lowest_empty_state_percent": {"O 2p": 59, "Rh 4d": 37, "the rest": 5}}, "ground_state": {"method": "r²SCAN", "program": "our DFT code", "energy_above_hull_meV_per_atom": 94, "magnetic_order": "antiferromagnetic"}, "notes_on_the_results": {"notes": ["The highest energy at which Rb 4p holds most of the states is −10.13 eV, and the next band begins 3.30 eV above that.", "The remaining notes are on the crystal's structure and ground state.", "Without a U, the gap in r²SCAN of a compound with moments on an open d shell can be several times too narrow.", "The ground state leaves out spin–orbit coupling, which is strong on Rh, and can change or remove the moments, and with them the order and any gap."]}, "run_times": {"this_property": ["Our DFT code, r²SCAN single point with density of states (28 atoms, 48 k-points, 336-point k-mesh for the density of states, spin-polarised): 4.5 min on 16 vCPUs (Intel Xeon)."]}}